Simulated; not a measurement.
{"formula": "PrOBr", "space_group": "P4/nmm", "property": "band gap under pressure", "method": {"name": "r²SCAN, from cells of slightly less and more volume with the shape and atoms relaxed, at 0 K", "program": "our DFT code", "known_error": "In our tests of r²SCAN on nine mostly stiff crystals without moments, the gap's dE/d ln V was on average 1.0 eV from the measured one and its dE/dP 7 meV per GPa, though a soft crystal's error per GPa can be many times that; none of those tests used our PAW files with 4f in the core."}, "notes": ["The remaining notes are on the crystal's structure and ground state.", "Pr is calculated as trivalent, with its 4f electrons held in the core, so their moment and levels are left out. Its PAW file is pslibrary's, regenerated with an added f projector that was set by agreement with VASP.", "Pr's filled 4f level can really lie above the anions' bands, and narrow the gap greatly.", "The gap in r²SCAN is usually too narrow, unless a real 4f level lies inside it."], "caution": "The crystal's structure or ground state is in some doubt; see the notes after the results.", "values": {"gap_slope_with_pressure_meV_per_GPa": null, "gap_slope_with_log_volume_eV": null, "least_direct_gap_slope_with_log_volume_eV": null, "hydrostatic_bulk_modulus_GPa": null}, "structure": {"origin_choice": 2, "cell": {"a": 4.088, "c": 7.762}, "sites": [["Pr", "2c", 0.25, 0.25, 0.1546], ["O", "2a", 0.75, 0.25, 0], ["Br", "2c", 0.25, 0.25, 0.6455]], "relaxed_in": "r²SCAN", "starting_structure": "a measured one from the Crystallography Open Database"}, "ground_state": {"method": "r²SCAN", "program": "our DFT code", "energy_above_hull_meV_per_atom": 0, "band_gap_eV": 4.99, "magnetic_order_without_4f_moments": "none"}, "notes_on_the_results": {"notes": ["Under pressure the stress doesn't follow the strain smoothly, as happens near a transition, so the numbers that follow may be far off, and don't count as results. With 2% less and more volume (steps of 0.02 in ln V), and the shape and atoms relaxed, the pressure changes by +0.35 and −0.17 GPa, which is a bulk modulus of 13.0 GPa. Each 1% of volume changes a by −0.17% and c by 1.33%. Since layers, chains and molecules are too easily squeezed without dispersion forces, that modulus can't be trusted, and nor can a slope per GPa, so neither counts as a result. The r²SCAN gap changes by −60 meV when squeezed and by −8 meV when stretched. Those make no single slope. The squeezed side alone gives a dE/d ln V of 2.99 eV and the stretched side −0.42, and neither counts as a result. The least direct gap changes by −60 meV when squeezed and by −8 meV when stretched. Those make no single slope. The squeezed side alone gives a dE/d ln V of 2.99 eV and the stretched side −0.42, and neither counts as a result.", "The remaining notes are on the crystal's structure and ground state.", "Its volume ends 5% larger than in the measured structure from which it began, which is beyond the usual error."]}, "run_times": {"this_property": ["Our DFT code, r²SCAN relaxation in a fixed cell, 7 runs (6 atoms, 294 k-points): from 13 s (1 step) to 25 s (4 steps) on 4 vCPUs (AMD EPYC), summing to 1.8 min.", "Our DFT code, r²SCAN single point with band energies, 3 runs (6 atoms, 64 k-points): from 5 s to 7 s (both of those: bands at 42 k-points) on 4 vCPUs (AMD EPYC), summing to 18 s.", "Together these used 8.5 vCPU-minutes."]}}